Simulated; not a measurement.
{"formula": "Sr2HfZrAs4", "space_group": "P2/m", "property": "optical response and colour of a metal", "method": {"name": "r²SCAN", "program": "dft", "known_error": "In our tests on 21 metals, its reflectance near 633 nm missed the measured one by 4 percentage points in the median, but by 19 to 28 in copper, TiN and AuAl₂, and in an earlier test by 38 in VN."}, "notes": ["The spectrum is that of independent particles, without local fields or spin–orbit coupling. The free electrons' damping isn't calculated, but taken as 0.1 eV. The transitions between bands are smeared by 0.1 eV, and their lifetimes, which would smooth peaks and dips, are left out.", "A reflectance is a flat surface's at normal incidence, and the colour is that of its mirror reflection in daylight. They and ε are means over polarisations. The film is free-standing and has that mean ε, and the sunlight is AM1.5G. The sphere is far smaller than the wavelength, and a value for a range is a mean over photon energy. The dip is the lowest clear local minimum from 390 to 750 nm, and its place is only rough.", "The lowest plasmon is taken as the first energy at which ε₁ rises through zero with an ε₂ under 2, or under 5 if that zero is sharp. The strongest peak of energy loss can lie far higher. Over 8 eV ε₁ often grazes zero, so the plasmon can be many eV wide, and another zero could have counted. Its energy hasn't been tested against measurement."], "values": {"unscreened_plasma_energy_of_free_electrons_eV": 1.68, "least_unscreened_plasma_energy_over_polarisations_eV": 1.44, "polarisation_of_plasmon_and_onset": "in the direction in which the crystal conducts best", "lowest_plasmon_eV": 15.39, "interband_onset_eV": null, "reflectance_percent": {"450 nm": 26, "550 nm": 41, "633 nm": 44, "650 nm": 44}, "permittivity_at_633_nm": {"ε1": 3.2, "ε2": 14}, "dip_in_reflectance": {"wavelength_nm": 440, "reflectance_percent": 26}, "interband_ε2": {"0.5 eV": 1.4, "0.75 eV": 0.63, "1 eV": 7.5, "1.25 eV": 21, "1.5 eV": 20, "2 eV": 14, "3 eV": 5.8, "5 eV": 11}, "colour_CIELAB": {"L*": 70, "a*": 1, "b*": 18, "C*": 18}, "sunlight_absorbed_by_an_opaque_piece_percent": 59, "daylight_through_a_10_nm_film_percent": 42, "width_of_hyperbolic_range_eV": 0.0, "absorption_of_a_small_sphere_in_water_um2_per_um3": {"400 to 700 nm": 16, "700 to 1350 nm": 4.2}, "mean_interband_ε2_from_800_to_2500_nm": 10}, "structure": {"cell": {"a": 6.98, "b": 4.029, "c": 7.429, "beta": 108.24}, "sites": [["Sr", "1a", 0, 0, 0], ["Sr", "1e", 0.5, 0.5, 0], ["Hf", "1f", 0, 0.5, 0.5], ["Zr", "1g", 0.5, 0, 0.5], ["As", "2m", 0.2351, 0, 0.7111], ["As", "2n", 0.2606, 0.5, 0.2878]], "relaxed_in": "r²SCAN", "starting_structure": "a calculated one from the Alexandria database"}, "ground_state": {"method": "r²SCAN", "program": "dft", "energy_above_hull_meV_per_atom": 0, "magnetic_order": "none"}, "notes_on_the_results": {"notes": ["The free electrons' plasma energy is 1.68 eV (1.8 at 4° from a, 1.7 along b and 1.4 nearly perpendicular to the ab plane). The plasmon is given for light polarised in the direction in which the crystal conducts best. That polarisation's ε₁ first rises through zero at 0.46 eV, but with an ε₂ of 5.7 that is too damped to count as a plasmon. The lowest zero that is sharp, or has little loss, is the plasmon at 15.39 eV.", "Up to 8 eV, the mean ε₂ of the transitions between bands has local peaks of 21 at 1.4 eV and 11 at 5.0 eV. For light polarised in the direction in which the crystal conducts best, the ε₂ of the transitions between bands is already over 1 at 0.3 eV, the lowest energy that is looked at, so no onset is given. But it falls under 1 higher up. Counting only energies below 5 eV, it stays there longest from 0.61 eV, and that stretch ends at 0.81 eV. A clear window, in which it stays under 1 just above the plasmon, is looked for only where the plasmon lies under 5 eV.", "At 633 nm, by axis, ε is 1.3 + 18i along a, 1.5 + 18i along b and 6.8 + 8.0i perpendicular to the ab plane. Depending on the polarisation, the reflectance runs from 32 to 50%, a contrast of 18 points.", "Between 0.5 and 5 eV, a small sphere of it in water absorbs with its most prominent peak at 2.37 eV, where its cross-section for each volume is 23 μm² per μm³ and ε is −0.47 + 7.3i for the polarisation that absorbs most. By 5 eV that cross-section has risen further, to 40. The sphere's plasmon needs ε₁ near −3.5 and a small ε₂.", "From 5.14 eV to 6.47 eV, ε₁ is negative for one polarisation and positive for another, and that is the widest of several such stretches. But to count as hyperbolic it has to be larger in size than ε₂ in both, and no such range is 0.05 eV wide. Within that stretch it comes nearest at 6.20 eV, where ε is −2.7 + 6.0i at 3° from a and 0.67 + 7.3i nearly perpendicular to the ab plane."]}, "run_times": {"this_property": ["r²SCAN single point with independent-particle optics (8 atoms, 300 k-points, 150-point k-mesh for the optics, 137 bands, k·p interpolation between the k-points): 1.9 min on 4 vCPUs (AMD EPYC)."]}}